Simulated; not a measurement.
{"material": "I-43d Cu₁₅Si₄(110) on Fm-3m Co(110)", "family": "joints between two conductors", "design": {"substrate": "Co Fm-3m", "film": "Cu15Si4", "fit": 1}, "method": "One abrupt interface between two stoichiometric slabs in vacuum, at 0 K, with the film strained to the substrate. Indices are on the axes of each space group's standard setting. Each crystal was relaxed beforehand in r²SCAN+rVV10 in VASP. The learned potential PET-MAD ranked its faces and endings, and with D3 chose the arrangement, and but for magnetic metals and some other magnets set the film's thinning and inner displacements and each slab's far face, which DFT holds as they are. r²SCAN+rVV10 in our DFT code (PAW, 480 eV, dipole correction) relaxed up to 6 Å on each side of the interface, and the same atoms of each slab alone, for up to three pairs of endings. The values are those of the pair with the highest work of separation less the cost of its two cuts, which is the potential's less what the bare slabs gain in DFT.", "check_against_measurements": {"summary": "The works were compared with published values for 30 pairs. The 6 pairs of solid elements, whose values rest on estimated surface energies, were 0.27 J/m² off (root mean square), but the 24 of a metal on a carbide, nitride or boride, mostly measured as liquid drops and then raised by 28% (the median by which the solid metals' calculated surface energies exceed their liquids' measured surface tensions), were 1.3 J/m² too high on average, and their differences hardly beat predicting none (1.15 against 1.26 J/m²). The work functions of 41 faces, nearly all of elements, were 0.31 eV off, and 0.11 eV too low on average. Works between other compounds, and the distance, are unchecked. About a fifth of the library was added after this comparison: most of its magnets, ordered alloys and semimetals, every crystal of over 24 atoms, and those with Pr, Nd or a noble gas.", "properties": {"work of separation": {"bar": "missed, with an error in a change of 1.18 J/m², against a bar of 0.45 and 1.44 for predicting no change", "least_change_taken_as_resolved": "1.45 J/m²"}, "contact potential": {"bar": "missed, with an error in a change of 0.41 eV, against a bar of 0.30 and 0.82 for predicting no change", "least_change_taken_as_resolved": "0.45 eV"}}}, "warnings": ["Only those faces of Cu₁₅Si₄ that have small cells were tried, so it may have one of lower energy.", "Nothing tests how far the two crystals would react in time, or whether this interface could be grown. Other faces, endings or oxygen contents can give very different values."], "caution": "Some of these results are doubtful; see the notes after them.", "substrate": {"formula": "Co", "space_group": "Fm-3m", "lattice_lengths_A": [3.502, 3.502, 3.502], "face": "(110)", "cells_in_the_ending": 1, "outer_planes_before_relaxing": "Co, Co at 1.2 Å, Co at 2.5 Å", "bare_work_function_eV": 4.6}, "film": {"formula": "Cu15Si4", "space_group": "I-43d", "lattice_lengths_A": [9.591, 9.591, 9.591], "face": "(110)", "cells_in_the_ending": 1, "outer_planes_before_relaxing": "Cu₂, Cu₂ at 0.4 Å, Cu at 0.7 Å, Cu₃ at 1.1 Å", "on_the_relaxed_bare_face": "each element's outermost atom lies at a depth of 0.0 Å for Cu and 1.1 Å for Si", "note": "The lattice lengths are the unstrained crystal's, and the bare levels the strained film's.", "bare_work_function_eV": 4.47}, "fit": "1 cell of Cu₁₅Si₄(110) on 8 of Co(110), with [1-11] along [1-1-2], in 69.4 Å² and 156 atoms; the film is strained by +3.3% and +3.3% in the plane and −2.2% along its normal", "values": {"work_of_separation_J_per_m2": 4.25, "shortest_distance_across_A": 2.35, "contact_potential_eV": -0.13}, "standard_errors": {}, "definitions": {"work_of_separation_J_per_m2": "The energy to part the interface into two relaxed slabs, with the film still strained.", "shortest_distance_across_A": "The shortest distance between an atom of the substrate and one of the film.", "contact_potential_eV": "The film's work function less the substrate's, on the bare faces that join."}, "search": ["the learned potential PET-MAD, with D3's dispersion, relaxed 30 placings of 3 pairs of endings, and has a work of separation of 5.42 J/m² for this one", "Cu₁₅Si₄ ends, before relaxing and in one cell of its face, in Cu₂, Cu₂ at 0.4 Å, Cu at 0.7 Å, Cu₃ at 1.1 Å", "the potential has no spin, and was given Ni in place of Co", "in the search, ferromagnetic Co kept its bulk's structure throughout"], "other_endings": ["in the same DFT with Cu₁₅Si₄ ending in Cu, Cu₃ at 0.5 Å, Cu₂Si at 0.9 Å, Si₂ at 1.4 Å (the cut goes through a plane of Cu₂, and leaves it partly filled, with Cu), which ranks 0.43 J/m² behind: contact potential −0.05 eV and work of separation 3.84 J/m², with a bare work function of 4.55 eV for Cu₁₅Si₄ and Si–Co nearest across (its joined cell's furthest atom, of Cu, moved 2.18 Å; less sure, for a rearranged joined cell, the start of a reaction or of mixing and a slab that may have changed form)", "in the same DFT with Cu₁₅Si₄ ending in Cu₃, Cu₂Si at 0.5 Å, Si₂ at 1.0 Å, Cu₂Si at 1.5 Å, which ranks 0.58 J/m² behind: contact potential +0.08 eV and work of separation 3.67 J/m², with a bare work function of 4.68 eV for Cu₁₅Si₄ and Si–Co nearest across (its joined cell's furthest atom, of Cu, moved 1.32 Å; less sure, for a rearranged joined cell)"], "bonding": "shortest distance across 2.35 Å (Si–Co, the film's atom first); contacts within 1.17 times their covalent radii and 0.7 Å of both atoms' shortest: Si–Co 15.9 per nm² at 2.35–2.50 Å, Cu–Co 51.9 per nm² at 2.44–2.90 Å", "structure": {"cell_A": [[4.953, 7.005, 0.0], [-4.953, 7.005, 0.0], [0.0, 0.0, 38.4]], "symbols": "Co Co Co Co Co Co Co Co Co Co Co Co Co Co Co Co Co Co Co Co Co Co Co Co Co Co Co Co Co Co Co Co Co Co Co Co Co Co Co Co Co Co Co Co Co Co Co Co Co Co Co Co Co Co Co Co Co Co Co Co Co Co Co Co Co Co Co Co Co Co Co Co Co Co Co Co Co Co Co Co Cu Cu Cu Si Cu Cu Si Si Cu Cu Si Cu Cu Cu Cu Cu Cu Cu Cu Cu Cu Cu Si Cu Cu Si Si Cu Cu Si Cu Cu Cu Cu Cu Cu Cu Cu Cu Cu Cu Si Cu Cu Si Si Cu Cu Si Cu Cu Cu Cu Cu Cu Cu Cu Cu Cu Cu Si Cu Cu Si Si Cu Cu Si Cu Cu Cu Cu Cu Cu Cu Cu", "substrate_atoms": 80, "positions_from_the_learned_potential_A": [[-1.24, 5.25, 7.06], [-2.48, 3.5, 8.29], [-1.24, 5.25, 9.53], [-2.48, 3.5, 10.77], [-1.24, 5.25, 12.01], [-2.48, 3.5, 13.25], [-1.24, 5.25, 14.49], [2.48, 10.51, 15.72], [-1.24, 5.25, 16.96], [-2.48, 3.5, 18.2], [-1.24, 8.76, 7.06], [-2.48, 7.0, 8.29], [-1.24, 8.76, 9.53], [-2.48, 7.0, 10.77], [-1.24, 8.76, 12.01], [-2.48, 7.0, 13.25], [-1.24, 8.76, 14.49], [-2.48, 7.0, 15.72], [-1.24, 8.76, 16.96], [-2.48, 7.0, 18.2], [-3.71, 8.76, 7.06], [-0.0, 0.0, 8.29], [1.24, 1.75, 9.53], [0.0, 0.0, 10.77], [1.24, 1.75, 12.01], [-0.0, 0.0, 13.25], [-3.71, 8.76, 14.49], [-0.0, 0.0, 15.72], [-3.71, 8.76, 16.96], [0.0, 0.0, 18.2], [1.24, 5.25, 7.06], [-0.0, 3.5, 8.29], [1.24, 5.25, 9.53], [0.0, 3.5, 10.77], [1.24, 5.25, 12.01], [-0.0, 3.5, 13.25], [1.24, 5.25, 14.49], [-0.0, 3.5, 15.72], [1.24, 5.25, 16.96], [0.0, 3.5, 18.2], [1.24, 8.76, 7.06], [-0.0, 7.0, 8.29], [1.24, 8.76, 9.53], [0.0, 7.0, 10.77], [1.24, 8.76, 12.01], [-0.0, 7.0, 13.25], [1.24, 8.76, 14.49], [0.0, 7.0, 15.72], [1.24, 8.76, 16.96], [0.0, 7.0, 18.2], [1.24, 12.26, 7.06], [0.0, 10.51, 8.29], [1.24, 12.26, 9.53], [0.0, 10.51, 10.77], [1.24, 12.26, 12.01], [0.0, 10.51, 13.25], [1.24, 12.26, 14.49], [0.0, 10.51, 15.72], [1.24, 12.26, 16.96], [0.0, 10.51, 18.2], [3.71, 5.25, 7.06], [2.48, 3.5, 8.29], [3.71, 5.25, 9.53], [2.48, 3.5, 10.77], [3.71, 5.25, 12.01], [2.48, 3.5, 13.25], [3.71, 5.25, 14.49], [2.48, 3.5, 15.72], [3.71, 5.25, 16.96], [2.48, 3.5, 18.2], [3.71, 8.76, 7.06], [2.48, 7.0, 8.29], [3.71, 8.76, 9.53], [2.48, 7.0, 10.77], [3.71, 8.76, 12.01], [2.48, 7.0, 13.25], [3.71, 8.76, 14.49], [2.48, 7.0, 15.72], [3.71, 8.76, 16.96], [2.48, 7.0, 18.2], [3.31, 7.63, 31.34], [-0.04, 10.56, 31.31], [-1.21, 3.22, 31.2], [-0.35, 8.15, 31.19], [-0.79, 5.77, 31.08], [0.31, 13.09, 30.83], [3.01, 5.16, 30.67], [0.47, 1.61, 30.71], [-2.13, 9.66, 30.29], [1.67, 9.18, 30.14], [-2.92, 4.59, 30.26], [1.27, 6.71, 30.02], [-2.49, 7.23, 30.06], [0.86, 4.1, 29.92], [3.92, 7.2, 29.11], [-0.37, 11.21, 29.05], [-1.09, 2.75, 28.86], [-0.34, 8.31, 28.82], [-1.14, 5.37, 28.72], [1.03, 1.58, 28.41], [2.46, 5.36, 28.25], [-3.74, 5.97, 28.24], [2.06, 8.08, 27.93], [1.73, 10.54, 27.89], [-1.99, 9.96, 27.58], [0.52, 3.91, 27.39], [-1.99, 7.4, 27.39], [0.44, 6.43, 27.06], [4.16, 6.9, 26.77], [-0.34, 11.53, 26.74], [-1.3, 2.39, 26.46], [0.13, 8.88, 26.51], [-1.52, 5.02, 26.36], [-3.51, 8.85, 26.02], [2.17, 4.85, 25.86], [-3.61, 6.25, 25.72], [2.17, 7.65, 25.56], [1.44, 10.67, 25.41], [-1.53, 7.49, 25.07], [0.1, 3.63, 24.9], [-1.28, 10.11, 24.89], [-0.36, 0.98, 24.64], [-0.77, 12.57, 24.57], [0.46, 6.07, 24.37], [-2.14, 5.2, 24.04], [0.51, 8.62, 24.15], [2.86, 9.56, 23.77], [-3.28, 9.03, 23.53], [2.16, 4.4, 23.52], [-3.96, 6.63, 23.1], [2.76, 7.1, 23.21], [0.97, 11.0, 22.9], [-1.04, 7.09, 22.8], [-0.52, 4.26, 22.71], [-1.1, 9.61, 22.48], [-0.42, 1.71, 22.14], [-1.07, 12.21, 22.01], [1.02, 8.42, 21.92], [-2.37, 5.52, 21.46], [1.23, 5.7, 21.86], [-2.7, 8.01, 21.38], [2.32, 3.55, 20.87], [2.58, 10.08, 21.02], [0.14, 10.53, 20.58], [-1.21, 1.75, 19.21], [-4.67, 6.88, 20.7], [-0.41, 6.9, 20.55], [-1.26, 5.23, 19.17], [-1.29, 8.86, 19.51], [-0.08, 3.62, 20.54], [-1.21, 12.23, 19.48], [1.21, 8.7, 19.45], [-3.64, 5.2, 19.4], [2.78, 7.19, 20.69], [1.21, 1.78, 19.45], [1.27, 5.32, 19.44]], "relaxed_positions_A": [[-1.24, 5.25, 7.06], [-2.48, 3.5, 8.29], [-1.24, 5.25, 9.53], [-2.48, 3.5, 10.77], [-1.24, 5.25, 12.01], [-2.48, 3.5, 13.25], [-1.24, 5.26, 14.48], [2.47, 10.5, 15.71], [-1.25, 5.25, 16.9], [-2.44, 3.43, 18.17], [-1.24, 8.76, 7.06], [-2.48, 7.0, 8.29], [-1.24, 8.76, 9.53], [-2.48, 7.0, 10.77], [-1.24, 8.76, 12.01], [-2.48, 7.01, 13.25], [-1.24, 8.76, 14.5], [-2.48, 7.02, 15.74], [-1.25, 8.77, 16.99], [-2.48, 7.02, 18.23], [-3.71, 8.76, 7.06], [0.0, 0.0, 8.29], [1.24, 1.75, 9.53], [0.0, 0.0, 10.77], [1.24, 1.75, 12.01], [0.0, -0.0, 13.25], [-3.72, 8.75, 14.49], [-0.0, -0.01, 15.72], [-3.71, 8.75, 16.96], [0.01, -0.01, 18.16], [1.24, 5.25, 7.06], [0.0, 3.5, 8.29], [1.24, 5.25, 9.53], [0.0, 3.5, 10.77], [1.24, 5.25, 12.01], [-0.0, 3.5, 13.24], [1.24, 5.26, 14.48], [0.0, 3.51, 15.69], [1.25, 5.27, 16.94], [0.01, 3.52, 18.1], [1.24, 8.76, 7.06], [0.0, 7.0, 8.29], [1.24, 8.76, 9.53], [0.0, 7.0, 10.77], [1.24, 8.76, 12.01], [-0.0, 7.01, 13.24], [1.24, 8.75, 14.48], [-0.01, 7.01, 15.7], [1.23, 8.75, 16.94], [-0.02, 7.01, 18.11], [1.24, 12.26, 7.06], [0.0, 10.51, 8.29], [1.24, 12.26, 9.53], [0.0, 10.51, 10.77], [1.24, 12.26, 12.01], [-0.0, 10.51, 13.25], [1.24, 12.26, 14.49], [-0.0, 10.5, 15.72], [1.24, 12.25, 16.96], [0.01, 10.48, 18.16], [3.71, 5.25, 7.06], [2.48, 3.5, 8.29], [3.71, 5.25, 9.53], [2.48, 3.5, 10.77], [3.71, 5.25, 12.01], [2.47, 3.5, 13.25], [3.71, 5.25, 14.49], [2.47, 3.5, 15.72], [3.72, 5.25, 16.97], [2.44, 3.54, 18.16], [3.71, 8.76, 7.06], [2.48, 7.0, 8.29], [3.71, 8.76, 9.53], [2.48, 7.0, 10.77], [3.71, 8.76, 12.01], [2.48, 7.0, 13.25], [3.71, 8.75, 14.48], [2.48, 7.0, 15.71], [3.73, 8.76, 16.91], [2.5, 7.02, 18.14], [3.31, 7.64, 31.39], [-0.04, 10.56, 31.35], [-1.21, 3.23, 31.25], [-0.35, 8.16, 31.24], [-0.79, 5.77, 31.12], [0.31, 13.1, 30.88], [3.01, 5.17, 30.71], [0.48, 1.62, 30.75], [-2.12, 9.67, 30.34], [1.67, 9.19, 30.18], [-2.91, 4.6, 30.31], [1.28, 6.71, 30.07], [-2.48, 7.24, 30.11], [0.86, 4.11, 29.96], [3.92, 7.21, 29.16], [-0.37, 11.22, 29.09], [-1.09, 2.75, 28.9], [-0.33, 8.32, 28.87], [-1.14, 5.37, 28.77], [1.04, 1.59, 28.45], [2.46, 5.37, 28.29], [-3.74, 5.98, 28.29], [2.06, 8.08, 27.98], [1.74, 10.55, 27.94], [-1.98, 9.97, 27.63], [0.52, 3.92, 27.43], [-1.98, 7.41, 27.44], [0.44, 6.44, 27.11], [4.16, 6.9, 26.82], [-0.34, 11.54, 26.78], [-1.29, 2.4, 26.51], [0.13, 8.89, 26.56], [-1.52, 5.02, 26.41], [-3.5, 8.86, 26.06], [2.17, 4.86, 25.91], [-3.6, 6.26, 25.76], [2.17, 7.65, 25.61], [1.44, 10.68, 25.46], [-1.53, 7.5, 25.12], [0.1, 3.64, 24.94], [-1.27, 10.12, 24.94], [-0.36, 0.99, 24.69], [-0.77, 12.58, 24.62], [0.46, 6.08, 24.41], [-2.15, 5.2, 24.08], [0.49, 8.6, 24.2], [2.87, 9.57, 23.8], [-3.3, 9.05, 23.57], [2.17, 4.41, 23.57], [-3.97, 6.64, 23.13], [2.77, 7.1, 23.25], [0.98, 11.0, 22.95], [-1.04, 7.08, 22.83], [-0.53, 4.26, 22.73], [-1.11, 9.61, 22.53], [-0.44, 1.7, 22.16], [-1.05, 12.23, 22.05], [1.03, 8.42, 21.97], [-2.37, 5.52, 21.5], [1.24, 5.7, 21.9], [-2.7, 8.02, 21.43], [2.33, 3.58, 20.9], [2.58, 10.09, 21.05], [0.14, 10.53, 20.66], [-1.17, 1.75, 19.33], [-4.67, 6.88, 20.7], [-0.38, 6.92, 20.55], [-1.25, 5.21, 19.25], [-1.3, 8.89, 19.58], [-0.07, 3.61, 20.53], [-1.2, 12.22, 19.52], [1.2, 8.69, 19.48], [-3.63, 5.15, 19.44], [2.75, 7.17, 20.7], [1.22, 1.8, 19.48], [1.27, 5.35, 19.46]], "largest_force_eV_per_A": 0.045}, "notes_on_the_results": {"warnings": ["The joined cell has rearranged, moving an atom of Cu in Cu₁₅Si₄ by 2.3 Å, and another search could end elsewhere."]}, "run_times": ["structure search with the learned potential PET-MAD and D3 (156 atoms): 345 s on 16 vCPUs (Intel Xeon).", "r²SCAN+rVV10 relaxation of a slab in our DFT code, 7 runs (76 to 156 atoms): 70 to 3,285 s each on 16 vCPUs (AMD EPYC, Intel Xeon).", "r²SCAN+rVV10 single point of a slab in our DFT code, 3 runs (156 atoms): 888 to 1,146 s each on 60 vCPUs (Intel Xeon).", "r²SCAN+rVV10 single point of a slab in our DFT code, 4 runs (76 to 80 atoms): 96 to 304 s each on 16 vCPUs (AMD EPYC, Intel Xeon)."]}